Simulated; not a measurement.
{"formula": "GaAl2(PO4)3", "space_group": "C2", "property": "Seebeck coefficient against doping and temperature", "of": {"carriers": "holes"}, "method": {"name": "Boltzmann equation at a constant relaxation time, on r²SCAN's bands with spin–orbit coupling", "program": "The DFT code and BoltzTraP2 26.3.1", "known_error": "In our only tests with gaps over 1 eV in r²SCAN, on three oxides and TiCoSb, whose gaps reach 2.2 eV, it fell short of all 14 measured coefficients, typically by a third. Our checks add no k-points between the lines that a note describes, so a value can occasionally be off by several times what they show, above all where many bands cross near an edge, as in a supercell."}, "notes": ["Each mass is that of one parabolic band with as many holes and the same conductivity or Seebeck coefficient.", "The values without an axis are for grains of all orientations side by side. In so low a symmetry the axes are the conductivity's principal ones, which are found anew at each doping and temperature.", "While one sign of carrier conducts, the coefficient depends on how the relaxation time changes with energy, and not on its length. The second set of values has scattering in proportion to the density of states, which in doped crystals missed measurements by more, nearly always falling short, and sometimes had the wrong sign.", "Doping only moves the Fermi level in the static crystal's bands, which is crude at 10²¹ per cm³. Phonon drag and polarons are left out, and whether the crystal can be so doped or so heated isn't calculated.", "The remaining notes are on the crystal's structure and ground state.", "The gap in r²SCAN is typically 20 to 30% too narrow, by our tests."], "caution": "Some of these results are doubtful; see the notes after them.", "values": {"net_doping_per_cm3": [1e+18, 1e+19, 1e+20, 1e+21], "seebeck_coefficient_microvolt_per_K": {"300 K": [792, 594, 395, 196], "600 K": [846, 648, 449, 251], "900 K": [881, 682, 484, 286]}, "seebeck_coefficient_with_scattering_by_density_of_states_microvolt_per_K": {"300 K": [772, 573, 375, 181], "600 K": [843, 645, 446, 250], "900 K": [887, 689, 490, 294]}, "seebeck_coefficient_by_axis_microvolt_per_K": {"best conducting": {"300 K": [784, 585, 387, 186], "600 K": [831, 633, 434, 235], "900 K": [867, 669, 470, 272]}, "second": {"300 K": [796, 597, 399, 201], "600 K": [863, 665, 466, 269], "900 K": [897, 699, 501, 302]}, "third": {"300 K": [829, 631, 432, 234], "600 K": [878, 680, 482, 283], "900 K": [902, 703, 505, 306]}}, "conductivity_over_relaxation_time_1e18_per_ohm_m_s": {"300 K": [0.0028, 0.028, 0.28, 2.6], "600 K": [0.0018, 0.018, 0.17, 1.7], "900 K": [0.0013, 0.013, 0.13, 1.3]}, "conductivity_over_relaxation_time_by_axis_1e18_per_ohm_m_s": {"best conducting": {"300 K": [0.0058, 0.058, 0.57, 5.2], "600 K": [0.0033, 0.033, 0.33, 3.1], "900 K": [0.0023, 0.023, 0.23, 2.2]}, "second": {"300 K": [0.0015, 0.015, 0.15, 1.4], "600 K": [0.001, 0.01, 0.1, 0.97], "900 K": [0.00084, 0.0084, 0.084, 0.82]}, "third": {"300 K": [0.0011, 0.011, 0.11, 1.1], "600 K": [0.00095, 0.0095, 0.095, 0.93], "900 K": [0.00082, 0.0082, 0.082, 0.8]}}, "fermi_level_below_the_valence_band_top_eV": {"300 K": [-0.19, -0.13, -0.07, -0.01], "600 K": [-0.43, -0.31, -0.19, -0.07], "900 K": [-0.68, -0.5, -0.32, -0.14]}, "conductivity_mass_in_electron_masses": {"300 K": [10, 10, 10, 11], "600 K": [16, 16, 16, 17], "900 K": [21, 21, 21, 22]}, "seebeck_mass_in_electron_masses": {"300 K": [10, 10, 10, 9.3], "600 K": [7.7, 7.7, 7.6, 7.4], "900 K": [6.7, 6.7, 6.7, 6.5]}, "highest_power_factor_over_relaxation_time_1e10_W_per_m_K2_s": {"300 K": 9.8, "600 K": 10, "900 K": 10}, "doping_at_that_power_factor_per_cm3": {"300 K": 1e+21, "600 K": 1e+21, "900 K": 1e+21}, "seebeck_coefficient_at_that_power_factor_microvolt_per_K": {"300 K": 196, "600 K": 251, "900 K": 286}, "gap_of_these_bands_eV": 5.97}, "structure": {"cell": {"a": 8.539, "b": 4.942, "c": 10.993, "beta": 90.58}, "sites": [["Ga", "2a", 0, 0.0021, 0], ["Al", "4c", 0.2304, 0.6976, 0.3329], ["P", "2b", 0, 0.0005, 0.5], ["P", "4c", 0.2292, 0.6994, 0.8322], ["O", "4c", 0.06, 0.8204, 0.3974], ["O", "4c", 0.0674, 0.7994, 0.8721], ["O", "4c", 0.1304, 0.1819, 0.55], ["O", "4c", 0.1589, 0.212, 0.0578], ["O", "4c", 0.2068, 0.3771, 0.2699], ["O", "4c", 0.2108, 0.4106, 0.7849]], "relaxed_in": "r²SCAN", "starting_structure": "a calculated one from the Materials Project"}, "ground_state": {"method": "r²SCAN", "program": "dft", "energy_above_hull_meV_per_atom": 0, "magnetic_order": "none"}, "notes_on_the_results": {"notes": ["The holes are so heavy that they may hop rather than move in bands, which the calculation assumes.", "The bands have a gap of 5.97 eV, against a gap of 5.97 eV without spin–orbit coupling.", "Within 0.3 eV of their top, the valence bands have maxima at the zone-boundary point k = (1, 0, 0) (one valley), at the zone-boundary point k = (1, 0, −0.5) (one valley, 0.06 eV lower), at the zone-boundary point k = (0, 0, 0.5) (one valley, in one spin–orbit branch, 0.10 eV lower), at a point near k = (0, 0.21, 0) (2 valleys, 0.15 eV lower) and further off at other points. Here k is in the reciprocal axes of the conventional cell. Valleys with a barrier of under 15 meV between them count as one. Where the coupling parts the spins, a valley that is named for a point may lie beside it. Where two bands cross, the interpolation can make the crossing look like a valley.", "The sums count the calculated bands' states within 1.2 eV of the band edges, with BoltzTraP2's limit on the Fermi function's argument (fd._FD_XMAX) set to 60. For the second set, our script finds the mean squared velocity at each energy in bins of 0.005 meV, on up to eight randomly shifted k-meshes.", "BoltzTraP2 interpolated the bands from 495 k-points that symmetry leaves distinct, and misses further points near the edges by about 1 meV. The crystal's lattice planes lie up to 11.0 Å apart, so each k-point near a band edge was put on a line of 12 across the zone, at right angles to those planes. As a check, the sums were repeated with lines of half as many, and with a Fourier series that is smoother from one line to the next, each time with other random shifts. That changes the given tables of Seebeck coefficients and conductivities by 4% or less, with a coefficient's size taken as at least 86 μV/K and at most 500.", "The highest power factor is sought among the dopings of 10¹⁷ to 10²¹ per cm³ that give the coefficient the carriers' own sign, and leave the Fermi level within 0.5 eV of the gap. At 300, 600 and 900 K it is still rising at one of those limits."]}, "run_times": {"this_property": ["r²SCAN+SOC single point with band energies, 3 runs (18 atoms, 50 k-points): from 39 s (bands at 57 k-points) to 69 s (bands at 121 k-points) on 16 vCPUs (Intel Xeon), summing to 2.5 min.", "r²SCAN+SOC single point with band energies, 2 runs (18 atoms, 50 k-points): 82 s (bands at 169 k-points) and 5.1 min (bands at 168 k-points) on 16 vCPUs (Intel Xeon).", "BoltzTraP2, band interpolation and Boltzmann transport, 3 runs (18 atoms, 22 bands): from 38 s to 46 s (both of those: 495 irreducible k-points) on 4 vCPUs (AMD EPYC), summing to 2.1 min.", "BoltzTraP2, band interpolation and search for valleys (18 atoms, 22 bands, 164 irreducible k-points): 3 s on 4 vCPUs (Intel Xeon).", "Together these used 2.5 vCPU-hours."]}}